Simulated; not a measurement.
{"series": "The Σ5 (790)/(11 -3 0)[001] asymmetric tilt boundary in bcc crystals", "what_changes": "the crystal", "about": "These values are gathered from the members' own records, and the series may have further members that aren't given here. A pair of members is compared in the methods that have both. The methods disagree on it if two put it in opposite orders, each by more than any stated margin, and it's otherwise too close to tell if one is within that margin. Signs are counted likewise. A percentage is null where the mean size is within the margin. Agreement between methods doesn't show that they're right.", "quantities": [{"quantity": "the boundary's energy, in J/m²", "methods_and_checks": ["DFT at 0 K in the DFT code, on the lowest form that a search with potentials found, but for any that was set aside. r²SCAN relaxed it, and PBEsol and RPBE are single points, scaled to their own bulk volumes. The parted faces keep the boundary's repeat, with no larger reconstruction, and may keep part of the boundary. This sort missed its lab check, of clean boundaries in metals. The median of three of our higher-energy boundaries stood for a polycrystal. The energies were measured hot, and ours are at 0 K. Works of separation are unchecked."], "members": [{"member": "Ta", "r²SCAN": 1.582, "PBEsol": 1.579, "RPBE": 1.455}, {"member": "W", "r²SCAN": 2.915, "PBEsol": 2.765, "RPBE": 2.579}], "agreement": {"margin": 0.02, "all methods": {"on_each_member's_sign": {"agree": 2, "disagree": 0}, "on_each_pair's_order": {"agree": 1, "disagree": 0}}, "PBEsol against r²SCAN": {"on_each_member's_sign": {"agree": 2, "disagree": 0}, "on_each_pair's_order": {"agree": 1, "disagree": 0}, "mean_difference": -0.0765, "mean_absolute_difference_as_percent_of_the_mean_size": 3.4, "mean_absolute_difference_in_changes_between_members_as_percent_of_their_mean_size": 11.0}, "RPBE against r²SCAN": {"on_each_member's_sign": {"agree": 2, "disagree": 0}, "on_each_pair's_order": {"agree": 1, "disagree": 0}, "mean_difference": -0.231, "mean_absolute_difference_as_percent_of_the_mean_size": 10.3, "mean_absolute_difference_in_changes_between_members_as_percent_of_their_mean_size": 15.7}}}, {"quantity": "the work of separation, in J/m²", "methods_and_checks": ["DFT at 0 K in the DFT code, on the lowest form that a search with potentials found, but for any that was set aside. r²SCAN relaxed it, and PBEsol and RPBE are single points, scaled to their own bulk volumes. The parted faces keep the boundary's repeat, with no larger reconstruction, and may keep part of the boundary. This sort missed its lab check, of clean boundaries in metals. The median of three of our higher-energy boundaries stood for a polycrystal. The energies were measured hot, and ours are at 0 K. Works of separation are unchecked."], "members": [{"member": "Ta", "r²SCAN": 3.87, "PBEsol": 4.0, "RPBE": 3.3}, {"member": "W", "r²SCAN": 5.01, "PBEsol": 5.21, "RPBE": 4.36}], "agreement": {"margin": 0.04, "all methods": {"on_each_member's_sign": {"agree": 2, "disagree": 0}, "on_each_pair's_order": {"agree": 1, "disagree": 0}}, "PBEsol against r²SCAN": {"on_each_member's_sign": {"agree": 2, "disagree": 0}, "on_each_pair's_order": {"agree": 1, "disagree": 0}, "mean_difference": 0.165, "mean_absolute_difference_as_percent_of_the_mean_size": 3.7, "mean_absolute_difference_in_changes_between_members_as_percent_of_their_mean_size": 6.1}, "RPBE against r²SCAN": {"on_each_member's_sign": {"agree": 2, "disagree": 0}, "on_each_pair's_order": {"agree": 1, "disagree": 0}, "mean_difference": -0.61, "mean_absolute_difference_as_percent_of_the_mean_size": 13.7, "mean_absolute_difference_in_changes_between_members_as_percent_of_their_mean_size": 7.0}}}, {"quantity": "the excess volume, in Å³/Å²", "methods_and_checks": ["DFT at 0 K in the DFT code, on the lowest form that a search with potentials found, but for any that was set aside. r²SCAN relaxed it, and PBEsol and RPBE are single points, scaled to their own bulk volumes. The parted faces keep the boundary's repeat, with no larger reconstruction, and may keep part of the boundary. This sort missed its lab check, of clean boundaries in metals. The median of three of our higher-energy boundaries stood for a polycrystal. The energies were measured hot, and ours are at 0 K. Works of separation are unchecked."], "members": [{"member": "Ta", "r²SCAN": 0.21}, {"member": "W", "r²SCAN": 0.32}]}]}